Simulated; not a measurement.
{"formula": "Mg2ZrRh4Ga", "space_group": "P4/mmm", "property": "relaxed structure and formation energy", "method": {"name": "r²SCAN", "program": "dft", "known_error": "On alloys and other crystals with few anions or none in our tests, it missed measured formation enthalpies by 0.05 eV per atom and volumes by 1.5% on average. Its competing phases and elements may have used one too. Put on one zero, their energies agreed within 0.13 meV per atom in nine of ten, but about one magnetic run in fifty ended in another state."}, "notes": ["A learned potential took the relaxation's first steps, and DFT finished it. No distortion of lower symmetry was looked for, except any that an order of spins or orbitals brings, so the crystal may be unstable against one.", "The hull is built from a list of measured and predicted phases of these elements, in the same method. Most of those were relaxed by a learned potential and then loosely by DFT, which in a few left the potential's cell as it was.", "In our tests the cohesive energies of 22 transition metals missed by 0.4 eV per atom on average, and a compound carries its elements' errors in proportion.", "The states at the Fermi level are averaged over about 0.1 eV.", "A label such as Mg1 counts that element's sites, in the structure's order.", "Our list of phases has no other structure of this formula, so none was compared."], "values": {"formation_energy_eV_per_atom": -0.801, "energy_above_hull_meV_per_atom": 0, "cohesive_energy_eV_per_atom": 5.02, "band_gap_eV": 0.0, "states_at_fermi_level_per_eV_per_atom": 0.23, "unenhanced_sommerfeld_coefficient_mJ_per_K2_per_mol_of_atoms": 0.54, "density_g_per_cm3": 8.61, "volume_Å3_per_atom": 14.98, "magnetic_order": "none", "dimensions_of_bonding": 3, "is_polar": false, "nearest_neighbours_Å": {"Mg–Rh": 2.65, "Rh–Ga": 2.65, "Zr–Rh": 2.73}, "neighbours": {"Mg1": "8 Rh at 2.65 Å, 4 Ga at 3.09 Å and 2 Zr at 3.13 Å", "Mg2": "8 Rh at 2.73 Å, 4 Zr at 3.09 Å and 2 Ga at 3.13 Å", "Zr": "8 Rh at 2.73 Å and 6 Mg (4 at 3.09 and 2 at 3.13 Å)", "Rh": "4 Mg (2 at 2.65 and 2 at 2.73 Å), 2 Ga at 2.65 Å, 2 Zr at 2.73 Å and 5 Rh (1 at 3.00 and 4 at 3.09 Å)", "Ga": "8 Rh at 2.65 Å and 6 Mg (4 at 3.09 and 2 at 3.13 Å)"}, "lowest_mixture_of_other_formulas": [{"formula": "MgRh2Ga", "space_group": "Fm-3m", "share_of_atoms": 0.5, "formation_energy_eV_per_atom": -0.731, "structure_is_from": "the Materials Project"}, {"formula": "MgZrRh2", "space_group": "Fm-3m", "share_of_atoms": 0.5, "formation_energy_eV_per_atom": -0.85, "structure_is_from": "the Materials Project"}], "energy_above_that_mixture_meV_per_atom": -11}, "structure": {"cell": {"a": 4.373, "c": 6.266}, "sites": [["Mg", "1a", 0, 0, 0], ["Mg", "1d", 0.5, 0.5, 0.5], ["Zr", "1b", 0, 0, 0.5], ["Rh", "4i", 0, 0.5, 0.239], ["Ga", "1c", 0.5, 0.5, 0]], "relaxed_in": "r²SCAN", "before_relaxation": {"source": "a calculated one from the Open Quantum Materials Database", "space_group": "P4/mmm", "cell": {"a": 4.414, "c": 6.319}, "sites": [["Mg", "1a", 0, 0, 0], ["Mg", "1d", 0.5, 0.5, 0.5], ["Zr", "1b", 0, 0, 0.5], ["Rh", "4i", 0, 0.5, 0.2394], ["Ga", "1c", 0.5, 0.5, 0]]}}, "notes_on_the_results": {"notes": ["The formation energy is relative to hcp Mg, ω-Zr (lower in r²SCAN than its usual form), fcc Rh and α-Ga.", "The relaxed crystal is itself among the listed phases, one from OQMD.", "No lower state came from starting with parallel spins."]}, "run_times": {"relaxation_and_ground_state": ["The learned potential PET-MAD, first guess at the structure, which DFT may not use (8 atoms): 17 s on 4 vCPUs (Intel Xeon).", "r²SCAN single point, 5 runs (8 atoms): from 13 s (72 k-points, spin-polarised) to 23 s (720 k-points) on 4 vCPUs (AMD EPYC), summing to 76 s.", "r²SCAN relaxation (8 atoms, 288 k-points, 4 steps): 14 s on 4 vCPUs (AMD EPYC).", "r²SCAN single point with band energies (8 atoms, 392 k-points, bands at 186 k-points): 26 s on 4 vCPUs (AMD EPYC).", "Together these used 8.9 vCPU-minutes."]}}